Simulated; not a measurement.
{"formula": "Ba3Pd4Bi2Sb2", "space_group": "P-3m1", "property": "plasma frequency and Fermi velocity", "method": {"name": "r²SCAN+rVV10", "program": "The DFT code and BoltzTraP2 26.3.1", "known_error": "In our tests on 28 metals, its plasma frequencies missed the measured ones by 13% in the median and were mostly too high, most of all in the magnets Fe and FeSn, at 1.7 and 2.6 times the measured."}, "notes": ["BoltzTraP2 interpolated the bands from 216 irreducible k-points. The sums over the Fermi surface are at 300 K, without spin–orbit coupling. The plasma frequency is Drude's, unscreened. All electrons are taken to have one mean free path λ, which isn't calculated. Correlations that make electrons heavier are left out."], "values": {"plasma_frequency_eV": 3.68, "rms_fermi_velocity_1e5_m_per_s": 5.78, "resistivity_times_mean_free_path_1e-16_ohm_m2": 23.8, "lowest_plasma_frequency_eV": 0.39, "highest_plasma_frequency_eV": 4.5, "resistivity_times_mean_free_path_along_best_axis_1e-16_ohm_m2": 15.9, "resistivity_times_mean_free_path_along_worst_axis_1e-16_ohm_m2": null}, "structure": {"cell": {"a": 4.607, "c": 17.605}, "sites": [["Ba", "1a", 0, 0, 0], ["Ba", "2c", 0, 0, 0.267], ["Pd", "2d", "1/3", "2/3", 0.1375], ["Pd", "2d", "1/3", "2/3", 0.5576], ["Bi", "2d", "1/3", "2/3", 0.4074], ["Sb", "2d", "1/3", "2/3", 0.8624]], "relaxed_in": "r²SCAN+rVV10", "starting_structure": "a calculated one from the Alexandria database"}, "ground_state": {"method": "r²SCAN+rVV10", "program": "dft", "energy_above_hull_meV_per_atom": 95, "magnetic_order": "none"}, "notes_on_the_results": {"notes": ["The plasma frequency is 4.50 eV in the ab plane and 0.39 along c, with a root mean square of 3.68. On their own k-mesh, these sums have 0.46 states per eV and atom at the Fermi level.", "The resistivity times λ is 15.9 × 10⁻¹⁶ Ω m² in the ab plane and 1700 along c, with a harmonic mean of 23.8. A product of over 999 isn't given as a value, since it is only rough, and the k-mesh's noise can make it far too low."]}, "run_times": {"this_property": ["r²SCAN+rVV10 single point with band energies, 5 runs (11 atoms, 225 k-points): from 15 s (bands at 36 k-points) to 69 s (bands at 320 k-points) on 16 vCPUs, summing to 2.5 min.", "BoltzTraP2, band interpolation and Boltzmann transport, 3 runs (11 atoms, 9 bands): from 5 s (88 irreducible k-points) to 8 s (216 irreducible k-points) on 4 vCPUs (AMD EPYC), summing to 20 s.", "Together these used 41 vCPU-minutes."]}}